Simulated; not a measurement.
{"formula": "KBi(CO3)2", "space_group": "C2/c", "property": "orbital make-up of the electronic states", "method": {"name": "r²SCAN, with Löwdin's projections of the states", "program": "our DFT code", "known_error": "In our tests on 61 crystals, our DFT code and VASP agreed within 0.05 eV on a centre and 1 point on a share nine times in ten, but another choice of orbitals often changes a share by 10 to 60% of itself, and typically moves a centre by 0.1 eV, or by 0.3 for an early metal's d and 0.7 for a metal's p."}, "notes": ["Our DFT code projects the states on free atoms' orbitals, made orthogonal by Löwdin's method, and our own script averages over energy, so counts and shares are approximate.", "A shell's centre is the mean energy of the middle 80% of its filled states, over all its element's atoms, and its marks are the means around their 10% and 90% points. Its count includes its share of the bonds, so a formally empty shell has one too.", "What a shell has below the lowest energy that is counted, as in the 2s bands of N, O and F, is left out, so its count can be short.", "Energies are from the valence-band top, and states are counted down to −12 eV, or −17 for K 3p and Bi 6s. A shell may have gaps between its marks, so its centre is a mean and needn't be a level. Weight in a distant band can pull a mark far out, and the centre too.", "The shares of the highest filled and the lowest empty state are means over any states that are degenerate with them. Those within 0.3 eV can differ, since a flatter band nearby can outweigh that state.", "The rest of the states lies in shells that aren't named, such as most elements' outer s, or in no orbital, as between the atoms. Most metals' empty p shells aren't projected on, so their neighbours' counts and shares take in part of that weight.", "These states are calculated without spin–orbit coupling, which would split Bi 6p.", "The remaining notes are on the crystal's structure and ground state.", "With spin–orbit coupling a gap in r²SCAN is usually too narrow, so it needn't be nearer the real one than the gap without."], "structure": {"cell": {"a": 8.684, "b": 9.803, "c": 7.127, "beta": 113.46}, "sites": [["K", "4e", 0, 0.1321, 0.25], ["Bi", "4e", 0, 0.5966, 0.25], ["C", "8f", 0.2337, 0.3868, 0.2754], ["O", "8f", 0.0851, 0.3923, 0.1227], ["O", "8f", 0.1742, 0.2168, 0.6921], ["O", "8f", 0.2263, 0.0082, 0.6057]], "relaxed_in": "r²SCAN", "starting_structure": "a calculated one from the Alexandria database"}, "values": {"filled_shells": {"K 3p": {"electrons_per_atom": 6.0, "centre_eV": -11.26, "lower_mark_eV": -11.3, "upper_mark_eV": -11.2}, "Bi 6s": {"electrons_per_atom": 1.9, "centre_eV": -8.06, "lower_mark_eV": -10.4, "upper_mark_eV": -1.0}, "Bi 6p": {"electrons_per_atom": 1.2, "centre_eV": -4.55, "lower_mark_eV": -8.0, "upper_mark_eV": -1.6}, "C 2p": {"electrons_per_atom": 1.4, "centre_eV": -5.72, "lower_mark_eV": -6.7, "upper_mark_eV": -5.0}, "O 2p": {"electrons_per_atom": 4.8, "centre_eV": -3.0, "lower_mark_eV": -7.1, "upper_mark_eV": -0.5}}, "shares_within_0.3_eV_of_the_valence_band_top_percent": {"O 2p": 95, "Bi 6s": 3, "the rest": 1}, "shares_within_0.3_eV_of_the_conduction_band_bottom_percent": {"Bi 6p": 58, "C 2p": 13, "O 2p": 13, "the rest": 16}, "shares_of_the_highest_filled_state_percent": {"O 2p": 98, "the rest": 1}, "shares_of_the_lowest_empty_state_percent": {"Bi 6p": 57, "C 2p": 13, "O 2p": 12, "the rest": 17}}, "ground_state": {"method": "r²SCAN", "program": "our DFT code", "energy_above_hull_meV_per_atom": 0, "magnetic_order": "none"}, "notes_on_the_results": {"notes": ["The highest energy at which K 3p holds most of the states is −11.19 eV, and the next band begins 0.45 eV above that.", "The remaining notes are on the crystal's structure and ground state.", "Without spin–orbit coupling, a wide gap in r²SCAN of an oxide of Bi is typically within about 10% of the measured edge of absorption."]}, "run_times": {"this_property": ["Our DFT code, r²SCAN single point with density of states (20 atoms, 4×4×4 k-mesh, 9×9×9 k-mesh for the density of states): 66 s on 16 vCPUs (Intel Xeon)."]}}